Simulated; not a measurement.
{"series": "HfI2* + H* → HfI* + HI*, on the clean faces of conductors", "what_changes": "the face", "about": "These values are gathered from the members' own records, and the series may have further members that aren't given here. A pair of members is compared in the methods that have both. The methods disagree on it if two put it in opposite orders, each by more than any stated margin, and it's otherwise too close to tell if one is within that margin. Signs are counted likewise. A percentage is null where the mean size is within the margin. Agreement between methods doesn't show that they're right.", "quantities": [{"quantity": "the barrier, as the rise from the reactants to the highest of them, the top and the products, in eV", "methods_and_checks": ["Plane-wave PAW DFT. rev-vdW-DF2 made the structures and vibrations, from starts that learned potentials proposed, and r²SCAN+rVV10, optB88-vdW and RPBE are single points on those structures. optB88-vdW is close kin to rev-vdW-DF2, so their agreement shows little, and RPBE has no dispersion, so it binds large fragments too weakly. A star marks what is adsorbed. Each fragment is alone in its cell on a clean face, where a film that grows is crowded and rough. Energies are electronic, with no zero-point energy unless they say so. Against 15 barriers of small molecules on Ru, Rh, Ir and NiAl, derived from measurements (three are those of functionals that match molecular beams, one of them RPBE), the mean absolute error was 0.41 eV (46% of the mean size) in rev-vdW-DF2, 0.50 (55%) in r²SCAN+rVV10, 0.35 (39%) in optB88-vdW and 0.16 (18%) in RPBE. On average rev-vdW-DF2 put the 7 from the gas 0.56 eV (77%) too low, the 5 splittings on the surface 0.29 eV (31%) too low and the 3 recombinations 0.28 eV (22%) too high. In rev-vdW-DF2, 29 differences between them of over 0.2 eV (0.87 on average) were 58% off, and 86% had the right sign. So rev-vdW-DF2 missed our pass mark (0.2 eV and 25%, with differences under 50% off and 85% right in sign). RPBE met it. Trends between faces are barely tested. No measured case had a halogen, a precursor or a large ligand, or was on Mo or a silicide. In all 26 whole reactions that were checked against tabulated enthalpies (of metal halides, carbonyls and RuO₄), all four methods put the way from the gaseous precursor to the film too far uphill, by a mean 1.6 to 1.9 eV a molecule (47% to 57% of the mean size). Their spread doesn't show this error, and how it's shared among the steps is unknown."], "members": [{"member": "HfN(100)", "note": "No minimum was found for HI on this face, so the barrier leaves out the products. With HI as a gas they lie 3.68 eV above the reactants in rev-vdW-DF2, and 0.69 eV above this top, so freeing it takes at least that much more.", "rev-vdW-DF2": 2.99, "r²SCAN+rVV10": 3.29, "optB88-vdW": 3.07, "RPBE": 3.05}, {"member": "HfSi(210)", "rev-vdW-DF2": 2.72, "r²SCAN+rVV10": 2.97, "optB88-vdW": 2.74, "RPBE": 2.66}], "agreement": {"margin": 0.05, "all methods but RPBE": {"on_each_member's_sign": {"agree": 2, "disagree": 0}, "on_each_pair's_order": {"agree": 1, "disagree": 0}}, "all methods": {"on_each_member's_sign": {"agree": 2, "disagree": 0}, "on_each_pair's_order": {"agree": 1, "disagree": 0}}, "r²SCAN+rVV10 against rev-vdW-DF2": {"on_each_member's_sign": {"agree": 2, "disagree": 0}, "on_each_pair's_order": {"agree": 1, "disagree": 0}, "mean_difference": 0.275, "mean_absolute_difference_as_percent_of_the_mean_size": 9.6, "mean_absolute_difference_in_changes_between_members_as_percent_of_their_mean_size": 18.5}, "optB88-vdW against rev-vdW-DF2": {"on_each_member's_sign": {"agree": 2, "disagree": 0}, "on_each_pair's_order": {"agree": 1, "disagree": 0}, "mean_difference": 0.05, "mean_absolute_difference_as_percent_of_the_mean_size": 1.8, "mean_absolute_difference_in_changes_between_members_as_percent_of_their_mean_size": 22.2}, "RPBE against rev-vdW-DF2": {"on_each_member's_sign": {"agree": 2, "disagree": 0}, "on_each_pair's_order": {"agree": 1, "disagree": 0}, "mean_difference": 0.0, "mean_absolute_difference_as_percent_of_the_mean_size": 2.1, "mean_absolute_difference_in_changes_between_members_as_percent_of_their_mean_size": 44.4}}}]}